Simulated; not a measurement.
{"formula": "Zn2InGaO5", "space_group": "P6_3/mmc", "property": "band gap under pressure", "method": {"name": "r²SCAN, from cells of slightly less and more volume with the shape and atoms relaxed, at 0 K", "program": "dft", "known_error": "In our tests of r²SCAN on nine mostly stiff crystals without moments, the gap's dE/d ln V was on average 1.0 eV from the measured one and its dE/dP 7 meV per GPa, though a soft crystal's error per GPa can be many times that."}, "notes": ["The remaining notes are on the crystal's structure and ground state.", "The gap of an oxide of Zn, Cd, In or tetravalent Sn in r²SCAN is often half the real one."], "values": {"gap_slope_with_pressure_meV_per_GPa": 19.5, "gap_slope_with_log_volume_eV": -3.37, "least_direct_gap_slope_with_log_volume_eV": -3.37, "hydrostatic_bulk_modulus_GPa": 173}, "structure": {"cell": {"a": 3.3, "c": 22.372}, "sites": [["Zn", "4f", "1/3", "2/3", 0.1357], ["In", "2a", 0, 0, 0], ["Ga", "2b", 0, 0, 0.25], ["O", "2c", "1/3", "2/3", 0.25], ["O", "4e", 0, 0, 0.1623], ["O", "4f", "1/3", "2/3", 0.0482]], "relaxed_in": "r²SCAN", "starting_structure": "a calculated one from the Materials Project"}, "ground_state": {"method": "r²SCAN", "program": "dft", "energy_above_hull_meV_per_atom": 16, "band_gap_eV": 1.82, "magnetic_order": "none"}, "notes_on_the_results": {"notes": ["With 2% less and more volume (steps of 0.02 in ln V), and the shape and atoms relaxed, the pressure changes by +3.61 and −3.30 GPa, which is a bulk modulus of 173 GPa. Each 1% of volume changes a by 0.34% and c by 0.32%.", "The r²SCAN gap changes by +67 meV when squeezed and by −67 meV when stretched, so dE/d ln V is −3.37 eV and dE/dP is 19.5 meV per GPa.", "The gap stays direct, so the least direct gap has nearly the same slope."]}, "run_times": {"this_property": ["r²SCAN relaxation in a fixed cell, 2 runs (18 atoms, 242 k-points): 25 s (4 steps) and 26 s (1 step) on 4 vCPUs (Intel Xeon).", "r²SCAN relaxation in a fixed cell, 3 runs (18 atoms, 242 k-points): from 7 s (1 step) to 15 s (4 steps) on 16 vCPUs, summing to 34 s.", "r²SCAN single point with band energies, 3 runs (18 atoms, 49 k-points, bands at 30 k-points): 5 to 7 s each on 4 vCPUs (AMD EPYC), summing to 18 s.", "Together these used 14 vCPU-minutes."]}}